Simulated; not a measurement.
{"material": "Fm-3m Pb(110) on Pnma Ru₂Si(100)", "family": "joints between two conductors", "design": {"substrate": "Ru2Si", "film": "Pb", "fit": 1}, "method": "One abrupt interface between two stoichiometric slabs in vacuum, at 0 K, with the film strained to the substrate. Indices are on the axes of each space group's standard setting. Each crystal was relaxed beforehand in r²SCAN+rVV10 in VASP. The learned potential PET-MAD ranked its faces and endings, and with D3 chose the arrangement, and but for magnetic metals and some other magnets set the film's thinning and inner displacements and each slab's far face, which DFT holds as they are. r²SCAN+rVV10 in our DFT code (PAW, 480 eV, dipole correction) relaxed up to 6 Å on each side of the interface, and the same atoms of each slab alone, for up to three pairs of endings. The values are those of the pair with the highest work of separation less the cost of its two cuts, which is the potential's less what the bare slabs gain in DFT.", "check_against_measurements": {"summary": "The works were compared with published values for 30 pairs. The 6 pairs of solid elements, whose values rest on estimated surface energies, were 0.27 J/m² off (root mean square), but the 24 of a metal on a carbide, nitride or boride, mostly measured as liquid drops and then raised by 28% (the median by which the solid metals' calculated surface energies exceed their liquids' measured surface tensions), were 1.3 J/m² too high on average, and their differences hardly beat predicting none (1.15 against 1.26 J/m²). The work functions of 41 faces, nearly all of elements, were 0.31 eV off, and 0.11 eV too low on average. Works between other compounds, and the distance, are unchecked. About a fifth of the library was added after this comparison: most of its magnets, ordered alloys and semimetals, every crystal of over 24 atoms, and those with Pr, Nd or a noble gas.", "properties": {"work of separation": {"bar": "missed, with an error in a change of 1.18 J/m², against a bar of 0.45 and 1.44 for predicting no change", "least_change_taken_as_resolved": "1.45 J/m²"}, "contact potential": {"bar": "missed, with an error in a change of 0.41 eV, against a bar of 0.30 and 0.82 for predicting no change", "least_change_taken_as_resolved": "0.45 eV"}}}, "warnings": ["Nothing tests how far the two crystals would react in time, or whether this interface could be grown. Other faces, endings or oxygen contents can give very different values."], "caution": "Some of these results are doubtful; see the notes after them.", "substrate": {"formula": "Ru2Si", "space_group": "Pnma", "lattice_lengths_A": [5.26, 4.004, 7.383], "face": "(100)", "cells_in_the_ending": 1, "outer_planes_before_relaxing": "Ru₂, RuSi at 1.0 Å, RuSi at 1.7 Å, Ru₂ at 2.7 Å", "on_the_relaxed_bare_face": "each element's outermost atom lies at a depth of 0.0 Å for Ru and 0.8 Å for Si", "bare_work_function_eV": 4.27}, "film": {"formula": "Pb", "space_group": "Fm-3m", "lattice_lengths_A": [4.963, 4.963, 4.963], "face": "(110)", "cells_in_the_ending": 1, "outer_planes_before_relaxing": "Pb, Pb at 1.8 Å", "note": "The lattice lengths are the unstrained crystal's, and the bare levels the strained film's.", "bare_work_function_eV": 3.83}, "fit": "5 cells of Pb(110) on 3 of Ru₂Si(100), with [1-11] along [011], in 88.7 Å² and 125 atoms; the film is strained by +4.3% and −2.3% in the plane and −0.8% along its normal", "values": {"work_of_separation_J_per_m2": 2.84, "shortest_distance_across_A": 2.67, "contact_potential_eV": -0.45}, "standard_errors": {}, "definitions": {"work_of_separation_J_per_m2": "The energy to part the interface into two relaxed slabs, with the film still strained.", "shortest_distance_across_A": "The shortest distance between an atom of the substrate and one of the film.", "contact_potential_eV": "The film's work function less the substrate's, on the bare faces that join."}, "search": ["the learned potential PET-MAD, with D3's dispersion, relaxed 30 placings of 3 pairs of endings, and has a work of separation of 2.78 J/m² for this one", "Ru₂Si ends, before relaxing and in one cell of its face, in Ru₂, RuSi at 1.0 Å, RuSi at 1.7 Å, Ru₂ at 2.7 Å"], "other_endings": ["in the same DFT with Ru₂Si ending in RuSi, Ru₂ at 1.1 Å, RuSi at 2.0 Å, RuSi at 2.7 Å, which ranks 0.45 J/m² behind: contact potential −1.02 eV and work of separation 2.29 J/m², with a bare work function of 4.85 eV for Ru₂Si and Pb–Ru nearest across (its joined cell's furthest atom, of Pb, moved 3.08 Å; less sure, for a rearranged joined cell)", "in the same DFT with Ru₂Si ending in Ru, RuSi at 0.9 Å, RuSi at 1.6 Å, Ru₂ at 2.6 Å (the cut goes through a plane of Ru₂, and leaves it partly filled, with Ru), which ranks 0.50 J/m² behind: contact potential −0.68 eV and work of separation 2.32 J/m², with a bare work function of 4.51 eV for Ru₂Si and Pb–Ru nearest across (its joined cell's furthest atom, of Pb, moved 2.30 Å; less sure, for a rearranged joined cell and a slab that may have changed form)"], "bonding": "shortest distance across 2.67 Å (Pb–Ru, the film's atom first); contacts within 1.17 times their covalent radii and 0.7 Å of both atoms' shortest: Pb–Ru 32.7 per nm² at 2.67–3.35 Å, Pb–Si 2.3 per nm² at 2.80–2.96 Å", "structure": {"cell_A": [[4.004, 7.383, 0.0], [-8.007, 7.383, 0.0], [0.0, 0.0, 38.4]], "symbols": "Ru Si Si Ru Ru Ru Ru Si Si Ru Ru Ru Ru Si Si Ru Ru Ru Ru Si Si Ru Ru Ru Ru Si Si Ru Ru Ru Ru Si Si Ru Ru Ru Ru Si Si Ru Ru Ru Ru Si Si Ru Ru Ru Ru Si Si Ru Ru Ru Ru Si Si Ru Ru Ru Ru Si Si Ru Ru Ru Ru Si Si Ru Ru Ru Ru Si Si Ru Ru Ru Ru Si Si Ru Ru Ru Ru Si Si Ru Ru Ru Pb Pb Pb Pb Pb Pb Pb Pb Pb Pb Pb Pb Pb Pb Pb Pb Pb Pb Pb Pb Pb Pb Pb Pb Pb Pb Pb Pb Pb Pb Pb Pb Pb Pb Pb", "substrate_atoms": 90, "positions_from_the_learned_potential_A": [[-7.01, 6.93, 7.28], [-3.0, 11.96, 7.62], [-1.0, 8.08, 8.01], [-1.0, 10.61, 8.26], [-5.0, 5.75, 8.82], [-3.0, 9.13, 9.0], [-3.0, 11.64, 9.96], [-7.0, 6.8, 9.82], [-1.0, 10.35, 10.62], [-1.0, 7.86, 10.64], [-5.01, 5.28, 11.47], [-3.0, 9.48, 11.64], [-7.01, 6.9, 12.4], [-3.0, 11.8, 12.58], [-1.0, 8.11, 13.1], [-1.0, 10.59, 13.27], [-5.0, 5.81, 14.08], [-2.97, 8.97, 14.24], [-3.01, 11.56, 15.06], [-7.01, 6.71, 14.94], [-1.0, 10.38, 15.75], [-0.99, 7.88, 15.9], [-5.0, 5.33, 16.69], [-3.03, 9.47, 16.89], [-7.0, 6.92, 17.3], [-3.04, 11.79, 17.72], [-0.98, 8.21, 18.24], [-1.04, 10.65, 18.44], [-5.43, 6.15, 19.33], [-2.93, 8.54, 19.5], [1.0, 6.93, 7.28], [1.0, 4.57, 7.62], [-5.0, 8.08, 8.01], [-5.0, 10.61, 8.26], [3.0, 5.75, 8.82], [-7.01, 9.13, 9.0], [1.0, 4.25, 9.96], [1.0, 6.8, 9.82], [-5.0, 10.35, 10.62], [-5.0, 7.86, 10.64], [-5.01, 12.66, 11.47], [1.0, 2.1, 11.64], [1.0, 6.9, 12.4], [1.0, 4.41, 12.58], [-5.0, 8.11, 13.1], [-5.0, 10.59, 13.27], [3.0, 5.81, 14.08], [-7.03, 8.99, 14.23], [1.0, 4.18, 15.0], [0.99, 6.63, 15.26], [-5.02, 10.4, 15.75], [-5.0, 7.94, 15.79], [-5.05, 12.66, 16.7], [0.98, 2.14, 16.89], [1.02, 6.89, 17.72], [1.0, 4.43, 18.02], [-4.97, 8.21, 18.19], [-5.03, 10.58, 18.57], [-4.27, 13.31, 19.23], [-7.06, 8.47, 19.39], [-3.0, 6.93, 7.28], [-3.0, 4.57, 7.62], [3.0, 8.08, 8.01], [-1.0, 3.22, 8.26], [-1.0, 5.75, 8.82], [1.0, 9.13, 9.0], [-3.0, 4.25, 9.96], [-3.0, 6.8, 9.82], [-1.0, 2.97, 10.62], [3.0, 7.86, 10.64], [-1.0, 5.28, 11.47], [1.0, 9.48, 11.64], [-3.0, 6.9, 12.4], [-3.0, 4.41, 12.58], [3.0, 8.11, 13.1], [-1.0, 3.21, 13.27], [-1.0, 5.81, 14.08], [0.98, 8.94, 14.25], [-3.0, 4.18, 15.04], [-3.0, 6.69, 15.1], [-0.99, 3.0, 15.74], [2.98, 7.89, 15.84], [-0.93, 5.26, 16.71], [1.02, 9.51, 16.88], [-3.02, 6.8, 17.52], [-2.95, 4.36, 17.72], [2.95, 8.21, 18.23], [-0.99, 3.24, 18.61], [-1.22, 5.99, 19.25], [0.93, 9.05, 19.52], [-2.77, 5.52, 31.12], [-5.57, 7.0, 29.66], [-2.75, 5.53, 27.84], [-5.56, 7.0, 26.12], [-3.15, 5.55, 24.33], [-7.01, 6.82, 21.72], [-3.51, 4.37, 20.54], [-5.17, 9.95, 31.12], [0.04, 4.04, 29.66], [-5.16, 9.96, 27.84], [0.04, 4.05, 26.12], [-5.08, 9.61, 24.21], [-0.88, 5.02, 22.06], [-5.99, 10.29, 21.11], [0.43, 6.99, 31.12], [-2.36, 8.47, 29.66], [0.45, 7.0, 27.84], [-2.36, 8.48, 26.12], [0.11, 7.18, 24.37], [-3.95, 7.36, 21.76], [1.33, 6.48, 20.45], [-1.97, 11.42, 31.12], [-4.77, 12.9, 29.66], [-1.95, 11.43, 27.84], [-4.76, 12.91, 26.12], [-2.05, 11.19, 23.91], [2.54, 5.32, 23.12], [-2.9, 11.15, 20.61], [-0.37, 1.09, 31.12], [0.84, 9.95, 29.66], [-0.35, 1.1, 27.84], [0.84, 9.96, 26.12], [-0.45, 1.14, 24.42], [-0.91, 8.69, 21.63], [-1.07, 1.98, 21.37]], "relaxed_positions_A": [[-7.01, 6.93, 7.28], [-3.0, 11.96, 7.62], [-1.0, 8.08, 8.01], [-1.0, 10.61, 8.26], [-5.0, 5.75, 8.82], [-3.0, 9.13, 9.0], [-3.0, 11.64, 9.96], [-7.0, 6.8, 9.82], [-1.0, 10.35, 10.62], [-1.0, 7.86, 10.64], [-5.01, 5.28, 11.47], [-3.0, 9.48, 11.64], [-7.01, 6.9, 12.4], [-3.0, 11.8, 12.58], [-1.0, 8.11, 13.1], [-1.0, 10.59, 13.27], [-5.0, 5.81, 14.08], [-2.98, 8.98, 14.24], [-3.0, 11.57, 15.07], [-7.01, 6.71, 15.0], [-1.0, 10.4, 15.75], [-1.0, 7.91, 15.85], [-5.01, 5.32, 16.72], [-3.04, 9.49, 16.9], [-6.95, 6.87, 17.4], [-3.02, 11.75, 17.82], [-1.09, 8.3, 18.2], [-1.01, 10.65, 18.5], [-5.16, 6.31, 19.33], [-3.04, 8.57, 19.58], [1.0, 6.93, 7.28], [1.0, 4.57, 7.62], [-5.0, 8.08, 8.01], [-5.0, 10.61, 8.26], [3.0, 5.75, 8.82], [-7.01, 9.13, 9.0], [1.0, 4.25, 9.96], [1.0, 6.8, 9.82], [-5.0, 10.35, 10.62], [-5.0, 7.86, 10.64], [-5.01, 12.66, 11.47], [1.0, 2.1, 11.64], [1.0, 6.9, 12.4], [1.0, 4.41, 12.58], [-5.0, 8.11, 13.1], [-5.0, 10.59, 13.27], [3.0, 5.81, 14.08], [-7.02, 8.99, 14.22], [1.0, 4.18, 15.08], [1.0, 6.69, 15.09], [-5.02, 10.43, 15.75], [-4.99, 7.94, 15.77], [-5.02, 12.71, 16.77], [0.99, 2.06, 16.88], [0.95, 6.89, 17.56], [0.94, 4.34, 17.69], [-4.97, 8.35, 18.14], [-5.08, 10.66, 18.6], [-3.98, 13.25, 19.45], [-7.01, 8.48, 19.43], [-3.0, 6.93, 7.28], [-3.0, 4.57, 7.62], [3.0, 8.08, 8.01], [-1.0, 3.22, 8.26], [-1.0, 5.75, 8.82], [1.0, 9.13, 9.0], [-3.0, 4.25, 9.96], [-3.0, 6.8, 9.82], [-1.0, 2.97, 10.62], [3.0, 7.86, 10.64], [-1.0, 5.28, 11.47], [1.0, 9.48, 11.64], [-3.0, 6.9, 12.4], [-3.0, 4.41, 12.58], [3.0, 8.11, 13.1], [-1.0, 3.21, 13.27], [-1.0, 5.81, 14.08], [1.0, 8.98, 14.23], [-3.0, 4.18, 15.05], [-3.0, 6.68, 15.12], [-1.0, 3.02, 15.76], [2.99, 7.9, 15.86], [-1.02, 5.32, 16.76], [1.01, 9.48, 16.87], [-3.05, 6.86, 17.57], [-2.99, 4.38, 17.71], [3.0, 8.17, 18.23], [-1.03, 3.21, 18.61], [-1.17, 6.29, 19.46], [0.94, 8.7, 19.46], [-2.71, 5.49, 31.16], [-5.51, 6.97, 29.69], [-2.69, 5.5, 27.87], [-5.5, 6.97, 26.15], [-3.0, 5.5, 24.52], [-6.72, 6.86, 21.79], [-3.27, 4.13, 20.49], [-5.11, 9.92, 31.16], [0.1, 4.01, 29.69], [-5.1, 9.93, 27.87], [0.1, 4.02, 26.15], [-5.14, 9.74, 24.45], [-0.7, 4.86, 22.18], [-5.59, 9.97, 21.23], [0.49, 6.96, 31.16], [-2.3, 8.44, 29.69], [0.51, 6.97, 27.87], [-2.3, 8.45, 26.15], [0.28, 7.09, 24.48], [-3.61, 7.0, 21.73], [1.45, 5.91, 20.15], [-1.91, 11.39, 31.16], [-4.71, 12.87, 29.69], [-1.89, 11.4, 27.87], [-4.7, 12.88, 26.15], [-2.07, 11.38, 24.24], [2.75, 5.32, 22.99], [-2.65, 11.12, 20.79], [-0.31, 1.06, 31.16], [0.9, 9.92, 29.69], [-0.29, 1.07, 27.87], [0.9, 9.93, 26.15], [-0.38, 1.11, 24.44], [-0.77, 8.31, 21.58], [-1.04, 1.8, 21.28]], "largest_force_eV_per_A": 0.063}, "notes_on_the_results": {"warnings": ["The joined cell has rearranged, moving an atom of Pb in Pb by 2.6 Å, and another search could end elsewhere."]}, "run_times": ["structure search with the learned potential PET-MAD and D3 (125 atoms): 334 s on 16 vCPUs (AMD EPYC).", "r²SCAN+rVV10 relaxation of a slab in our DFT code, 7 runs (35 to 125 atoms): 38 to 343 s each on 16 vCPUs (AMD EPYC).", "r²SCAN+rVV10 single point of a slab in our DFT code, 7 runs (35 to 125 atoms): 24 to 944 s each on 16 vCPUs (AMD EPYC, Intel Xeon)."]}